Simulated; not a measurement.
{"formula": "BaSrPd", "space_group": "Imma", "property": "Bader charges", "method": {"name": "r²SCAN, with Bader's analysis of the density", "program": "our DFT code", "known_error": "In our tests on over 100 crystals, our DFT code's and VASP's mean charges of an element differed by 0.01 e in the median, and by about 0.3 e at most, in perchlorates, where our DFT code's match a calculation with all the electrons."}, "notes": ["A Bader charge is not an oxidation state: in a salt it's usually smaller, and in an alloy it also counts how the atoms share the space.", "Our own script averages the atoms' charges, and gives any maximum of the density on a bond between two like atoms of a non-metal or metalloid to those atoms.", "Electrons between the atoms, as in an electride, count as an atom's unless the density has a maximum there."], "values": {"mean_charges_e": {"Ba": 0.97, "Sr": 0.86, "Pd": -1.83}, "mean_basin_volumes_Å3": {"Ba": 40.3, "Sr": 40.1, "Pd": 47.8}}, "structure": {"cell": {"a": 6.156, "b": 6.318, "c": 13.186}, "sites": [["Ba", "4e", 0, 0.25, 0.1099], ["Sr", "4e", 0, 0.25, 0.6404], ["Pd", "4e", 0, 0.25, 0.8721]], "relaxed_in": "r²SCAN", "starting_structure": "a calculated one from the Alexandria database"}, "ground_state": {"method": "r²SCAN", "program": "our DFT code", "energy_above_hull_meV_per_atom": 30, "magnetic_order": "none"}, "run_times": {"this_property": ["Our DFT code, r²SCAN single point with Bader charges (6 atoms, 360 k-points): 22 s on 4 vCPUs (Intel Xeon)."]}}